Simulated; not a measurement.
{"formula": "ZrV2Se4", "space_group": "Cm", "property": "band gap", "method": {"name": "HSE06, without phonons or spin–orbit coupling", "program": "dft", "known_error": "In our tests on 44 magnetic insulators of 3d metals, HSE06 missed the measured gap, mostly an edge of absorption, by 0.7 eV on average, and was usually too wide."}, "notes": ["Whether the gap is direct is judged in the zone of the magnetic cell, which is twice as large as the crystal's primitive cell and folds its bands.", "HSE06 can open a false gap in a magnetic chalcogenide, pnictide or intermetallic compound of V, Cr, Fe, Co or Ni that is really a metal, or make a real gap far too wide: in one of our tests three times the measured one.", "The remaining notes are on the crystal's structure and ground state.", "r²SCAN can choose the wrong magnetic order, or give one to a crystal that really has none."], "caution": "The crystal's structure or ground state is in some doubt; see the notes after the results.", "structure": {"cell": {"a": 13.728, "b": 3.717, "c": 6.501, "beta": 116.84}, "sites": [["Zr", "2a", 0, 0, 0], ["V", "2a", 0.2559, 0, 0.2853], ["V", "2a", 0.5111, 0, 0.5727], ["Se", "2a", 0.1404, 0, 0.8331], ["Se", "2a", 0.3673, 0, 0.7286], ["Se", "2a", 0.626, 0, 0.3228], ["Se", "2a", 0.888, 0, 0.2654]], "relaxed_in": "r²SCAN", "starting_structure": "a calculated one, made by putting other elements into a structure from the Materials Project or the Crystallography Open Database and relaxing it with the learned potential PET-OMat"}, "values": {"band_gap_eV": 0.97, "gap_type": "indirect", "least_direct_gap_eV": 1.16}, "ground_state": {"method": "r²SCAN", "program": "dft", "energy_above_hull_meV_per_atom": 0, "band_gap_eV": 0.37, "magnetic_order": "antiferromagnetic"}, "notes_on_the_results": {"notes": ["The remaining notes are on the crystal's structure and ground state.", "In its magnetic order, a distortion shifts atoms by up to 0.02 Å, which is averaged out in the structure that is given."]}, "run_times": {"this_property": ["HSE06 single point with band energies (14 atoms, 36 k-points, bands at 8 k-points, spin-polarised): 2.6 min on 16 vCPUs (AMD EPYC).", "PBEsol+U single point, 2 runs (14 atoms, 8 k-points, spin-polarised): 6 to 7 s each on 4 vCPUs (AMD EPYC).", "PBEsol+U search for the lowest filling of the orbitals (14 atoms, 8 k-points, spin-polarised, light settings): 21 s on 4 vCPUs (AMD EPYC 9R45).", "HSE06 single point with band energies (14 atoms, 36 k-points, bands at 8 k-points, spin-polarised): 9.4 min on 16 vCPUs (AMD EPYC).", "Together these used 3.2 vCPU-hours."]}}